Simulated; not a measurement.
{"property": "hyperfine couplings of a paramagnetic defect, as ESR and ENDOR would see them", "host": "α-Al₂O₃", "formula": "Al2O3", "defect": "Ge on a site of Al next to La on a site of Al", "symbol": "Ge_Al–La_Al", "charge": 2, "spin_S": "1/2", "method": "Every coupling is calculated by DFT, and not measured, in the plane-wave PAW program VASP 6.6.1 (a patched build), with the tensors as in Szász, Hornos, Marsman and Gali (Phys. Rev. B 88, 075202). Each is under its method's name: the screened hybrid HSE06; DD-PBE0, an unscreened hybrid with a share of 1/ε∞ = 0.322 of exact exchange (with ε∞ from r²SCAN in our DFT code); the meta-GGA r²SCAN; or the GGA PBEsol. With less exact exchange a trapped carrier tends to spread further. The cell has 190 sites, on r²SCAN's lattice from our DFT code, with the Γ point alone, a cutoff of 400 eV and the PAW files Al_GW, Ge_d_GW, La_GW and O. The starting structure and the spin came from an earlier search over sites, shapes and spins, in r²SCAN and HSE06 in our DFT code. HSE06 relaxed it at that spin, aiming at forces under 0.05 eV/Å. Each method was then made self-consistent at that one structure and spin, from HSE06's orbitals. The contact term includes VASP's perturbative term for the core's polarisation at O, which VASP finds with a GGA's potential in every method. It leaves out the frozen core's polarisation at Al, Ge and La. No quadrupole coupling is given for La, as the field gradient there depends too much on the PAW file or on spin–orbit coupling. The calculation is scalar-relativistic, with no spin–orbit coupling, and so has no g shift and no orbital term. It has no vibrations either. Nuclear spins, moments and abundances are from EasySpin's table, after Stone (IAEA INDC(NDS)-0658 and 0650).", "lab_check": "For nuclei other than transition-metal guests' own, the method passed its check against 73 measured couplings of 45 centres: HSE06's median error in a coupling's size was 7%, with 65 within 30%. DD-PBE0's was 7%, r²SCAN's 10% and PBEsol's 19%. HSE06's median error in 16 measured quadrupole couplings' sizes was 8%, and 58 of 71 centres had the point group of their source's model. Signs weren't checked, and many of the measured values were read from abstracts or from others' tables. Another 8 measured centres have no finished calculation.", "known_error": "In tests in HSE06 on a few centres, the largest coupling of the atom with the most spin changed by up to 7% in a cell twice as large (5 centres, in SiC, AlN, Si₃N₄ and HfO₂), by up to 3% with a higher cutoff and finer grids (9 centres), and by under 1% when relaxed further (10). In the first two of those tests, weaker couplings changed by up to 11% and 6%. All of those were at the Γ point. For five more centres in smaller cells of InGaZnO₄, In₂O₃ and ZnO, three of them at a mean-value point, the higher cutoff and finer grids changed none by over 4%. In narrower gaps the spin reaches further, and the errors are larger: for Se⁺ in Si, in PBEsol, 512 sites on a mesh changed the nearest Si's coupling by about 20%, and a weaker one by over a factor of two. Each PAW file was tested on a few small radicals or free ions, against all-electron X2C in PySCF in the same functional, with the coupling's operator by our own code. Each isotope below has VASP's error in a for the worst test with s-like spin, and for the worst with pure p or d spin, whose a comes from polarisation alone, where there was such a test. Those errors are percentages of the all-electron HSE06 value, and a positive one lies on the side away from zero. With p or d spin, much of r²SCAN's and PBEsol's difference from HSE06 in a is this error in the core's treatment, so b and the atoms' spins compare the functionals more fairly. The field gradients weren't tested in that way. Quadrupole couplings of B, Zn, Ga, Ge and In may be somewhat off. Searching 61 defects again, with three times the random moves, found a lower state at 7 of their 183 stable charges (4%).", "definitions": "Couplings are for H = S·A·I, with the state's whole spin S, and include the sign of the isotope's magnetic moment. The isotropic part a is the contact term. The axial part b is half of the dipolar principal value of largest size, so an axial tensor has a + 2b along its axis and a − b across it. At g = 2, 28.0 MHz splits a line by 1 mT. Vzz is the electric field gradient's principal value of largest size, and η is |Vxx − Vyy|/|Vzz|. In the methods other than HSE06, b and Vzz are from the principal values whose axes lie nearest to HSE06's. An atom's spin is the net spin, in electrons, of all the space that is nearer to it than to any other atom, so a vacancy's is shared among its neighbours. The parts by angular momentum are those within its PAW sphere, which misses much of a diffuse orbital and can take in some of a neighbour's. Places are in Å from the defect's middle. They and the axes are in the Cartesian frame of the primitive cell below. A small v is a vacancy.", "notes": ["The quadrupole coupling of Al may be somewhat too small, through its PAW file."], "structure_in_HSE06": {"in_words": "One Ge lies on a 6-fold site of Al, with 6 O at 1.87 to 1.94 Å. One La lies 0.62 Å from a 6-fold site of Al, with 11 O at 2.13 to 3.04 Å. Those two atoms are 3.18 Å apart.", "atoms_as_element_x_y_z_spin": ["Ge 0.02 -0.04 -1.59 0.00", "La -0.02 0.04 1.59 0.03", "O -0.71 -1.50 -2.50 0.00", "O 1.65 0.07 -2.49 0.00", "O -0.89 1.33 -2.50 0.00", "O 0.79 -1.33 -0.40 0.01", "O -1.51 -0.05 -0.41 0.00", "O 0.76 1.31 -0.41 0.00", "O 2.09 -0.14 1.84 0.01", "O -1.10 -1.78 1.83 0.01", "O -0.93 2.03 1.88 0.35", "O -0.75 4.10 1.69 0.54"]}, "spin_on_all_atoms_by_element": {"HSE06": {"Al": -0.02, "Ge": 0.0, "La": 0.03, "O": 0.99}, "DD-PBE0": {"Al": -0.02, "Ge": 0.0, "La": 0.03, "O": 0.99}, "r²SCAN": {"Al": -0.01, "Ge": 0.0, "La": 0.03, "O": 0.98}, "PBEsol": {"Al": -0.01, "Ge": 0.0, "La": 0.04, "O": 0.97}}, "isotopes": {"¹³⁹La": {"I": "7/2", "γ/2π_MHz/T": 6.061, "Q_barn": 0.2, "natural_abundance_percent": 99.91, "tests_on_radicals": {"with pure d spin": "none", "with s-like spin": {"all_electron_a_in_HSE06_MHz": 2920, "VASP's_error_percent": {"HSE06": -8, "r²SCAN": -11, "PBEsol": -17}}, "VASP's_error_in_b_in_HSE06_percent": -2}}, "⁷³Ge": {"I": "9/2", "γ/2π_MHz/T": -1.49, "Q_barn": -0.19, "natural_abundance_percent": 7.73, "tests_on_radicals": {"with s-like spin": {"all_electron_a_in_HSE06_MHz": -209, "VASP's_error_percent": {"HSE06": -3, "r²SCAN": -4, "PBEsol": 0}}, "with pure p spin": {"all_electron_a_in_HSE06_MHz": -60.2, "VASP's_error_percent": {"HSE06": -12, "r²SCAN": -18, "PBEsol": 1}}, "VASP's_error_in_b_in_HSE06_percent": -1}}, "¹⁷O": {"I": "5/2", "γ/2π_MHz/T": -5.774, "Q_barn": -0.0256, "natural_abundance_percent": 0.038, "tests_on_radicals": {"with s-like spin": {"all_electron_a_in_HSE06_MHz": -275, "VASP's_error_percent": {"HSE06": 3, "r²SCAN": 15, "PBEsol": 6}}, "with pure p spin": {"all_electron_a_in_HSE06_MHz": -58.8, "VASP's_error_percent": {"HSE06": 5, "r²SCAN": 69, "PBEsol": 19}}, "VASP's_error_in_b_in_HSE06_percent": 2}}, "²⁷Al": {"I": "5/2", "γ/2π_MHz/T": 11.103, "Q_barn": 0.1466, "natural_abundance_percent": 100.0, "tests_on_radicals": {"with s-like spin": {"all_electron_a_in_HSE06_MHz": 640, "VASP's_error_percent": {"HSE06": -1, "r²SCAN": -5, "PBEsol": 0}}, "with pure p spin": {"all_electron_a_in_HSE06_MHz": -118, "VASP's_error_percent": {"HSE06": 4, "r²SCAN": 11, "PBEsol": -4}}, "VASP's_error_in_b_in_HSE06_percent": 0}}}, "about_the_shells": "No symmetry was imposed on the runs. The approximate point group has those of the crystal's operations that keep the nearby atoms within 0.07 Å (0.2 Å in a flexible network, if its bonds match), and the main spins and their couplings within 15%, in HSE06 or on a mesh if one was run. Spins and tensors are averaged over it, since the supercell and its k-point often have less symmetry than the defect. Where they split like nuclei by more than that, the group found is too low. A shell is the nuclei of one element that lie about as far from the defect's middle and whose principal values match within about 5% of the largest, by symmetry or by chance. Its values are their mean, and its place, neighbours and axis are those of one of them. Only the defect's own atoms, those with the most spin and the most strongly coupled are given, and none that lies nearly as close to the defect's image in the next cell. The values are for one frozen structure, whose spin can be gathered on fewer atoms than ESR finds. A real centre that hops or tunnels between like distortions shows their average, and one on another of the host's sites may differ.", "approximate_point_group": "C1", "shells": [{"nucleus": "¹³⁹La", "count": 1, "role": "the defect's own", "place_Å": "-0.02 0.04 1.59", "from_the_nearest_atom_with_the_most_spin_Å": 4.13, "neighbours": "11 O at 2.13 to 3.04 Å", "spin_on_each_atom": {"HSE06": 0.028, "DD-PBE0": 0.026, "r²SCAN": 0.034, "PBEsol": 0.039}, "spin_in_its_sphere_in_HSE06": {"s": 0.002, "p": 0.018, "d": 0.009, "f": 0.002}, "isotropic_a_MHz": {"HSE06": 44.2, "DD-PBE0": 55.6, "r²SCAN": 39.6, "PBEsol": -13.5}, "axial_b_MHz": {"HSE06": 44.9, "DD-PBE0": 40.1, "r²SCAN": 55.9, "PBEsol": 62.9}, "principal_values_in_HSE06_MHz": [134, -0.96, -0.41], "axis_of_b_in_HSE06": "-0.54 0.84 0.09"}, {"nucleus": "⁷³Ge", "count": 1, "role": "the defect's own", "place_Å": "0.02 -0.04 -1.59", "from_the_nearest_atom_with_the_most_spin_Å": 5.34, "neighbours": "6 O at 1.87 to 1.94 Å", "spin_on_each_atom": {"HSE06": 0.0, "DD-PBE0": 0.0, "r²SCAN": 0.0, "PBEsol": 0.0}, "isotropic_a_MHz": {"HSE06": 0.17, "DD-PBE0": 0.13, "r²SCAN": 0.36, "PBEsol": 0.45}, "axial_b_MHz": {"HSE06": -0.02, "DD-PBE0": -0.02, "r²SCAN": -0.02, "PBEsol": -0.02}, "principal_values_in_HSE06_MHz": [0.2, 0.19, 0.13], "quadrupole_coupling_eQVzz/h_MHz": {"HSE06": -5.06, "DD-PBE0": -5.3, "r²SCAN": -4.27, "PBEsol": -4.13}, "η_in_HSE06": 0.35}, {"nucleus": "¹⁷O", "count": 1, "role": "the one with the most spin in HSE06", "place_Å": "-0.75 4.10 1.69", "neighbours": "4 Al at 1.88 to 2.24 Å and 1 O at 2.09 Å", "spin_on_each_atom": {"HSE06": 0.537, "DD-PBE0": 0.566, "r²SCAN": 0.469, "PBEsol": 0.407}, "spin_in_its_sphere_in_HSE06": {"s": 0.011, "p": 0.46}, "isotropic_a_MHz": {"HSE06": -58.5, "DD-PBE0": -65.3, "r²SCAN": -77.7, "PBEsol": -33.0}, "core's_part_of_a_in_HSE06_MHz": 74.6, "axial_b_MHz": {"HSE06": -88.4, "DD-PBE0": -93.2, "r²SCAN": -77.7, "PBEsol": -65.6}, "principal_values_in_HSE06_MHz": [-235, 30.0, 29.8], "axis_of_b_in_HSE06": "0.10 0.91 -0.40", "quadrupole_coupling_eQVzz/h_MHz": {"HSE06": -8.79, "DD-PBE0": -9.45, "r²SCAN": -7.23, "PBEsol": -5.73}, "η_in_HSE06": 0.37}, {"nucleus": "¹⁷O", "count": 1, "place_Å": "-0.93 2.03 1.88", "from_the_nearest_atom_with_the_most_spin_Å": 2.09, "neighbours": "3 Al at 1.87 to 1.94 Å, 1 O at 2.09 Å and 1 La at 2.21 Å", "spin_on_each_atom": {"HSE06": 0.353, "DD-PBE0": 0.351, "r²SCAN": 0.337, "PBEsol": 0.31}, "spin_in_its_sphere_in_HSE06": {"s": 0.011, "p": 0.311}, "isotropic_a_MHz": {"HSE06": -76.2, "DD-PBE0": -82.5, "r²SCAN": -83.1, "PBEsol": -50.3}, "core's_part_of_a_in_HSE06_MHz": 50.9, "axial_b_MHz": {"HSE06": -60.9, "DD-PBE0": -60.9, "r²SCAN": -58.1, "PBEsol": -51.6}, "principal_values_in_HSE06_MHz": [-198, -15.5, -14.9], "axis_of_b_in_HSE06": "-0.16 0.99 0.02", "quadrupole_coupling_eQVzz/h_MHz": {"HSE06": -5.29, "DD-PBE0": -5.34, "r²SCAN": -4.71, "PBEsol": -3.9}, "η_in_HSE06": 0.34}, {"nucleus": "²⁷Al", "count": 1, "place_Å": "0.05 2.75 3.29", "from_the_nearest_atom_with_the_most_spin_Å": 2.24, "neighbours": "6 O at 1.78 to 2.24 Å", "spin_on_each_atom": {"HSE06": -0.006, "DD-PBE0": -0.007, "r²SCAN": -0.004, "PBEsol": -0.002}, "spin_in_its_sphere_in_HSE06": {"s": -0.002, "p": -0.004, "d": -0.001}, "isotropic_a_MHz": {"HSE06": -20.1, "DD-PBE0": -22.4, "r²SCAN": -15.5, "PBEsol": -11.9}, "axial_b_MHz": {"HSE06": -0.35, "DD-PBE0": -0.28, "r²SCAN": -0.4, "PBEsol": -0.53}, "principal_values_in_HSE06_MHz": [-20.8, -20.1, -19.4], "quadrupole_coupling_eQVzz/h_MHz": {"HSE06": -8.29, "DD-PBE0": -8.34, "r²SCAN": -8.11, "PBEsol": -8.18}, "η_in_HSE06": 0.78}, {"nucleus": "¹⁷O", "count": 1, "place_Å": "-1.65 5.36 -0.37", "from_the_nearest_atom_with_the_most_spin_Å": 2.57, "neighbours": "4 Al at 1.86 to 1.98 Å", "spin_on_each_atom": {"HSE06": 0.027, "DD-PBE0": 0.024, "r²SCAN": 0.037, "PBEsol": 0.043}, "spin_in_its_sphere_in_HSE06": {"s": 0.001, "p": 0.025}, "isotropic_a_MHz": {"HSE06": -3.76, "DD-PBE0": -4.02, "r²SCAN": -5.37, "PBEsol": -2.44}, "core's_part_of_a_in_HSE06_MHz": 4.09, "axial_b_MHz": {"HSE06": -5.19, "DD-PBE0": -4.64, "r²SCAN": -6.69, "PBEsol": -7.15}, "principal_values_in_HSE06_MHz": [-14.1, 1.45, 1.42], "axis_of_b_in_HSE06": "0.43 -0.48 0.77", "quadrupole_coupling_eQVzz/h_MHz": {"HSE06": 2.14, "DD-PBE0": 2.19, "r²SCAN": 1.91, "PBEsol": 1.84}, "η_in_HSE06": 0.56}, {"nucleus": "²⁷Al", "count": 1, "place_Å": "0.02 2.82 0.38", "from_the_nearest_atom_with_the_most_spin_Å": 1.99, "neighbours": "6 O at 1.78 to 2.03 Å", "spin_on_each_atom": {"HSE06": -0.007, "DD-PBE0": -0.008, "r²SCAN": -0.006, "PBEsol": -0.005}, "spin_in_its_sphere_in_HSE06": {"s": -0.002, "p": -0.003, "d": -0.002}, "isotropic_a_MHz": {"HSE06": -13.0, "DD-PBE0": -13.8, "r²SCAN": -11.5, "PBEsol": -10.9}, "axial_b_MHz": {"HSE06": 0.65, "DD-PBE0": 0.62, "r²SCAN": 0.62, "PBEsol": 0.63}, "principal_values_in_HSE06_MHz": [-14.1, -13.2, -11.7], "axis_of_b_in_HSE06": "-0.54 0.26 0.80", "quadrupole_coupling_eQVzz/h_MHz": {"HSE06": -5.6, "DD-PBE0": -5.71, "r²SCAN": -5.35, "PBEsol": -5.31}, "η_in_HSE06": 0.7}, {"nucleus": "¹⁷O", "count": 1, "place_Å": "-0.90 6.83 1.82", "from_the_nearest_atom_with_the_most_spin_Å": 2.74, "neighbours": "4 Al at 1.84 to 1.98 Å", "spin_on_each_atom": {"HSE06": 0.026, "DD-PBE0": 0.023, "r²SCAN": 0.032, "PBEsol": 0.035}, "spin_in_its_sphere_in_HSE06": {"s": 0.001, "p": 0.023}, "isotropic_a_MHz": {"HSE06": -4.15, "DD-PBE0": -4.57, "r²SCAN": -5.4, "PBEsol": -2.52}, "core's_part_of_a_in_HSE06_MHz": 3.82, "axial_b_MHz": {"HSE06": -4.84, "DD-PBE0": -4.49, "r²SCAN": -5.7, "PBEsol": -5.8}, "principal_values_in_HSE06_MHz": [-13.8, 0.7, 0.67], "axis_of_b_in_HSE06": "-0.17 0.96 0.22", "quadrupole_coupling_eQVzz/h_MHz": {"HSE06": 2.22, "DD-PBE0": 2.26, "r²SCAN": 2.03, "PBEsol": 1.96}, "η_in_HSE06": 0.59}], "agreement_between_methods": {"about": "Each is against HSE06. The overlap is 1 − Σ|s − s′|/Σ(|s| + |s′|) over all atoms, and is 1 where their spins are the same. The counts and the mean are over the shells above that have a principal value of 5 MHz or more in HSE06, and the mean is of the changes' sizes, in the principal value whose axis lies nearest to that of HSE06's largest.", "DD-PBE0": {"overlap_of_the_atoms'_spins": 0.97, "shells_with_the_same_sign_of_a": "7 of 7", "same_strongest_shell": true, "mean_change_in_the_largest_principal_value_percent": 5}, "r²SCAN": {"overlap_of_the_atoms'_spins": 0.92, "shells_with_the_same_sign_of_a": "7 of 7", "same_strongest_shell": true, "mean_change_in_the_largest_principal_value_percent": 15}, "PBEsol": {"overlap_of_the_atoms'_spins": 0.83, "shells_with_the_same_sign_of_a": "6 of 7", "same_strongest_shell": true, "mean_change_in_the_largest_principal_value_percent": 20}}, "host_crystal": {"space_group": "R-3c", "primitive_cell_Å": ["-4.7596 0.0000 0.0000", "2.3798 -4.1219 0.0000", "-2.3798 1.3740 4.3321"], "supercell_matrix": [[-2, -3, -1], [0, 2, -1], [3, 0, -1]], "nearest_image_Å": 12.7}, "run_times": ["a rough start in PBEsol or PBEsol+U, an HSE06 relaxation, and the couplings in HSE06 and then in the three other methods, in VASP (190 atoms): 7,118 s on 16 vCPUs (AMD EPYC)."]}